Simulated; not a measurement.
{"formula": "IrAsS", "space_group": "Pmn2_1", "property": "Mössbauer parameters", "of": {"nucleus": "193Ir"}, "method": {"name": "r²SCAN", "program": "dft", "known_error": "These runs use's own PAW data, which differ from the ground state's."}, "notes": ["Spin–orbit coupling is left out, which can move the gradients at and beside Ir. In our tests it moved some heavy elements' by next to nothing, and Bi's in Bi₂Se₃ by over half.", "The remaining notes are on the crystal's structure and ground state.", "The gap in r²SCAN is typically 20 to 30% too narrow, by our tests."], "structure": {"cell": {"a": 3.707, "b": 4.712, "c": 5.813}, "sites": [["Ir", "2a", 0, 0.246, 0], ["As", "2a", 0, 0.4565, 0.3793], ["S", "2a", 0, 0.0562, 0.6189]], "relaxed_in": "r²SCAN", "starting_structure": "a calculated one from the Open Quantum Materials Database"}, "values": {"sites": {"Ir": {"isomer_shift_mm_per_s": -0.28, "quadrupole_splitting_mm_per_s": 1.01, "Vzz_1e21_V_per_m2": 6.48, "asymmetry": 0.31, "Vzz_axis": "at 82° to its shortest bond (to S)"}}}, "ground_state": {"method": "r²SCAN", "program": "dft", "energy_above_hull_meV_per_atom": 39, "magnetic_order": "none"}, "notes_on_the_results": {"notes": ["The parameters are for atoms at rest. Velocities are for the γ ray of 73 keV. The splitting has the sign of eQVzz, for the ground level's tabulated quadrupole moment Q of +751 mb (Stone, IAEA, INDC(NDS)-0833, 2021).", "By Löwdin's projections in the DFT code, Ir's d orbitals hold 7.97 electrons, and dxy + dx²−y² − (dxz + dyz)/2 − dz² is −0.03, with z along the axis of Vzz. These counts move charge from anions to cations, so they compare only between sites with like neighbours, and to about 0.03 electron. A positive imbalance makes Vzz more positive, but uneven p orbitals, which aren't counted, often outweigh it.", "The isomer shift is against Ir metal, from the density at the nucleus by a straight line that is fitted to the measured shifts of 7 sites. So few sites make the known error itself unsure, and five of them are complex ions, which we calculated in salts of our own choice.", "The remaining notes are on the crystal's structure and ground state.", "The crystal lies 39 meV per atom above another structure of this formula, one built by analogy with a form of IrSbS, in space group Pca2_1."]}, "run_times": {"this_property": ["r²SCAN single point with electric field gradients (6 atoms, 400 k-points): 22 s on 4 vCPUs (Intel Xeon).", "r²SCAN single point (6 atoms, 400 k-points): 16 s on 4 vCPUs (AMD EPYC).", "Together these used 2.5 vCPU-minutes."]}}